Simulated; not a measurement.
{"what": "One Kr atom of 25 eV hits bare amorphous InGaZnO₄, along the normal, as an ion from a plasma would", "aimed_at": "a point 0.1 Å from the highest In atom", "series": "Other records change one of the energy, the projectile, the angle, the aim and the surface.", "method": "Born–Oppenheimer dynamics on r²SCAN forces from plane-wave PAW DFT in VASP, at a cutoff of 400 eV, with the PAW files O_GW_new, Zn_GW, In_d_GW, Ga_d_GW, H_GW and Kr_GW, the Γ point, Gaussian smearing of 0.08 eV and no dipole correction. Our script moved the atoms by velocity Verlet, with a varying time step. The slab was relaxed in r²SCAN, to forces of 0.04 eV/Å, and starts at rest, with no thermal or zero-point motion. The Kr arrives as a neutral atom with 25 eV far from the surface, and stands for an ion that has been neutralised on its way in. The atoms at the slab's back are on weak springs, with friction and a mass of at least 16 daltons, so that they take up the shock as a deep solid would. Atoms over 6.1 Å to the side of the first contact have a weaker friction, which takes up what would have spread sideways, unless the projectile has touched them or they're off their sites. Spin-polarised states are tried as atoms come loose. They're also tried every 70 steps while a bond is broken. From 105 fs on, up to 32 more trials come every four steps while a recoil of B, C, N, O, S, Se, Mo or W that has been torn from its bonds has no moment, or has come back with a high spin (when a lower one is tried), and up to 20 of them every ten steps while a bond is broken and there's no spin. A torn recoil counts as loose. If a trial's state is lower, and the atom or group that gains the moment is loose, that gets the difference back as motion, having been pulled back by too high a state. Otherwise the difference is lost. Whatever comes clear of the slab is taken out of the cell, and its energy is corrected for the rest of its way by calculating it and the slab apart. The run ends 60 fs after the last atom had 1 eV or was on its way out, or at a limit of time or steps. It goes on for up to 510 fs after the hardest collision while a halogen, or a projectile heavier than He, is driven in and most of the energy is potential, since it may then rebound. This one first stopped at 221 fs, and was continued in case a displaced atom had been slow only at its turning point. If a bond has changed, an atom other than H is over 2 Å from its place, or the slab has gained or lost an atom, it's then relaxed with its back held, which is a sudden quench. Any fall to another spin state that VASP made by itself, between trials, counts in the total's error.", "surface": "The slab was cut from a glass that the learned potential PET-MAD-S 1.6 quenched from the melt, and that r²SCAN+rVV10 relaxed to zero stress. Its lower part is held, and carries three split water molecules. That potential placed the water, and annealed the slab, and r²SCAN+rVV10 then chose among several forms. This is one patch of 1.2 nm² of one glass, whose sites differ from each other and from other patches'. For this impact it was repeated sideways, to 2 times the area. The cell is Ga₂₄In₂₄Zn₂₄O₁₀₂H₁₂, over 233 Å², and 11.4 Å thick. Here only 40 atoms count as its back, and the rest are free.", "known_errors": "This is one trajectory, and no yield or mean. The first collision changes smoothly with the aim and the energy, but what leaves and what damage stays can change wholly with a shift of a few tenths of an Å, as a real surface's vibrations would bring. The surface is undamaged, where one under a plasma is soon disordered. The electrons stay in their ground state, so an ion's neutralisation energy and any heating of the electrons are left out. Along the part of its path that lies no more than 1 Å outside the slab, Lindhard and Scharff's formula puts the projectile's loss to them at 0.4 eV (2% of its energy), which is only a rough guide for so slow an atom. The usual cells' sizes and frictions were tested with the learned potential NEP89 and a ZBL repulsion, on 780 impacts of Ar at 25 to 75 eV on 13 surfaces, against cells of about 800 to 1,500 atoms, which for the amorphous ones were wider but no deeper. The projectile's fate was the same in 97%, and the energy that it kept differed by a mean 0.4% of the impact's. Where either cell lost an atom off its top, both lost as many in about 70%. The counts of broken bonds differed by 28% of their mean. This sort of impact hasn't been checked against measurements.", "depths": "Depths count down from the host's top, which is the highest atom of its own elements in the slab at rest, outside any loose molecule, and are negative above that. Bonds are judged by distance.", "first_atoms_near_the_line_of_flight_in_r²SCAN": [{"atom": "O", "depth_Å": 0.0, "off_the_line_by_Å": 1.69, "bonded_to": "1 Ga and 1 In", "its_shortest_bond_Å": 1.78, "Bader_charge_e": -1.15}, {"atom": "In", "depth_Å": 1.18, "off_the_line_by_Å": 0.1, "bonded_to": "4 O", "its_shortest_bond_Å": 1.98, "Bader_charge_e": 1.8}, {"atom": "O", "depth_Å": 0.99, "off_the_line_by_Å": 1.87, "bonded_to": "1 Ga and 1 In", "its_shortest_bond_Å": 1.78, "Bader_charge_e": -1.18}, {"atom": "O", "depth_Å": 2.4, "off_the_line_by_Å": 1.75, "bonded_to": "2 In and 1 Zn", "its_shortest_bond_Å": 1.85, "Bader_charge_e": -1.24}], "outcome_in_r²SCAN": "The Kr is reflected, and keeps 2.87 eV (11.5% of its energy). Nothing else leaves within 552 fs. The computing time ran out before the slab could be relaxed.", "the_trajectory_in_r²SCAN": {"fs": 552, "steps": 201, "the_projectile's_greatest_depth_Å": -0.34, "its_closest_approaches_Å": {"In": 1.74, "O": 2.12}, "falls_to_a_lower_electronic_state": ["0.01 eV at 163 fs"], "what_came_clear": [{"what": "Kr", "through": "the top", "clear_after_fs": 105, "kinetic_energy_far_away_eV": 2.87, "degrees_from_the_normal": 40, "turned_by_degrees": 140, "cost_of_the_rest_of_its_way_when_taken_out_eV": 0.04}], "greatest_kinetic_energy_of_one_of_the_slab's_atoms_eV": {"O": {"in_the_trajectory": 2.2, "from_a_head-on_collision_of_two_free_atoms": 13.46}, "In": {"in_the_trajectory": 14.28, "from_a_head-on_collision_of_two_free_atoms": 24.39}, "Ga": {"in_the_trajectory": 0.73, "from_a_head-on_collision_of_two_free_atoms": 24.79}, "Zn": {"in_the_trajectory": 0.72, "from_a_head-on_collision_of_two_free_atoms": 24.62}}, "where_the_energy_is_at_the_end_eV": {"the_motion_of_all_that_left": 2.87, "the_motion_of_all_that_stayed": 5.54, "potential_energy": 7.84, "taken_up_by_friction": 8.17, "lost_in_changes_of_electronic_state": 0.01, "lost_by_the_total's_error": 0.57}, "some_steps": {"columns": ["fs", "the projectile's depth, Å", "its kinetic energy, eV", "its nearest atom, Å", "the slab's kinetic energy, eV", "the potential energy, eV"], "rows": [[1.3, -3.05, 25.04, "O 3.49", 0.0, -0.04], [9.8, -2.4, 24.98, "O 2.94", 0.0, 0.02], [18.4, -1.76, 24.38, "O 2.46", 0.02, 0.6], [27.1, -1.12, 21.49, "O 2.16", 0.3, 3.19], [38.1, -0.47, 6.83, "In 1.75", 3.81, 14.4], [40.3, -0.4, 3.78, "In 1.74", 6.29, 14.98], [68.0, -0.62, 2.59, "O 2.42", 14.74, 7.63], [92.6, -1.09, 2.91, "O 3.23", 12.53, 9.46], [133.2, null, null, null, 11.14, 10.72], [551.7, null, null, null, 5.54, 7.84]]}}, "the_hardest_collision": {"about": "The step with the greatest force on the projectile, before anything had left. Its potential energy counts from the slab at rest and the projectile far away, and is a single point in each method on r²SCAN's structures.", "fs": 40.3, "depth_Å": -0.4, "nearest_atom": "In", "distance_Å": 1.74, "r²SCAN_force_eV_per_Å": 48.6, "the_projectile's_kinetic_energy_eV": 3.78, "potential_energy_eV": {"r²SCAN": 14.98, "r²SCAN+rVV10": 14.82, "PBEsol": 14.28, "RPBE": 15.79}, "the_methods'_spread": "1.51 eV, which is 6% of the impact's energy"}, "starting_structure": {"about": "36 atoms at and beneath the first contact, relaxed in r²SCAN. All places are in Cartesian Å, with x and y from the aim, and z from the host's top. The line of flight crosses x = y = 0 at z = -1.18.", "cell": [[-10.511, 10.751, 0.0], [-11.147, -10.751, 0.0], [0.0, 0.0, 25.4]], "r²SCAN_gap_on_these_k-points_eV": 2.0, "atoms": ["O -1.50 0.78 0.00", "O -2.44 3.76 -0.95", "O 1.87 0.12 -0.99", "In -0.09 -0.03 -1.18", "Ga -2.11 1.94 -1.21", "Ga -4.30 3.71 -1.34", "O -4.01 1.84 -1.58", "Zn -1.23 4.95 -1.62", "Zn -1.54 -5.81 -1.62", "O 0.15 -5.13 -1.79", "O 0.47 5.62 -1.79", "O -3.46 -1.15 -2.03", "Zn -3.85 -2.99 -2.03", "O -0.68 -1.61 -2.40", "Ga -4.58 0.28 -2.41", "Zn -0.43 -3.44 -2.44", "O 4.51 -0.21 -2.57", "Ga 2.65 0.15 -2.59", "O -0.84 1.59 -2.60", "O -2.51 -4.27 -2.61", "Zn 1.52 -5.41 -3.12", "Zn 1.83 5.34 -3.12", "O 2.31 -1.43 -3.59", "In 4.35 -1.93 -3.80", "In -2.19 -1.06 -3.81", "O 2.20 1.46 -3.82", "O -3.83 0.30 -4.15", "O 0.50 -3.59 -4.20", "In 0.30 2.25 -4.23", "O 1.17 4.19 -4.57", "Ga 0.88 -1.83 -4.69", "O -2.85 -2.80 -4.96", "O -0.53 -0.60 -5.02", "Zn 3.63 1.45 -5.13", "O -2.43 2.41 -5.27", "O 0.16 2.05 -6.28"]}, "run_times": ["r²SCAN relaxation in VASP, 2 runs (186 atoms): 4,363 to 9,011 s each on 32 vCPUs (AMD EPYC).", "single points of a free atom or molecule in VASP, in several spin states (r²SCAN) (1 atoms): 33 s on 16 vCPUs (AMD EPYC).", "a leg of a r²SCAN trajectory in VASP, 17 runs (187 atoms): 1,380 to 15,055 s each on 32 vCPUs (AMD EPYC, Intel Xeon).", "r²SCAN relaxation in VASP, after an impact, 2 runs (186 atoms): 10,644 to 14,694 s each on 32 vCPUs (AMD EPYC, Intel Xeon).", "single points in VASP (r²SCAN, r²SCAN+rVV10, PBEsol, RPBE), 2 runs (186 to 187 atoms): 1,738 to 3,246 s each on 32 vCPUs (AMD EPYC).", "single points of a free atom or molecule in VASP, in several spin states (r²SCAN, r²SCAN+rVV10, PBEsol, RPBE) (1 atoms): 46 s on 16 vCPUs (AMD EPYC).", "r²SCAN single point in VASP, with Bader's charges by critic2 (186 atoms): 1,355 s on 32 vCPUs (AMD EPYC)."]}